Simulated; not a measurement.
{"formula": "CuGeO3", "space_group": "P-1", "property": "magnetic ordering temperature, exchange couplings and magnons", "method": {"name": "r²SCAN+U (U = 3 eV on Cu) fit to collinear orders' energies, with a classical Monte Carlo", "program": "The DFT code and UppASD 6.0.2", "known_error": "Our tests had too few crystals with such spins to give its error."}, "notes": ["These values belong to the calculated collinear order, which may well not be the real one, and another order would have others.", "The couplings are from the energies of collinear orders, with the relaxed crystal held. 63 runs were made, in cells of up to 40 atoms. The k-meshes have 20 to 45 points.", "Without a U, this fit gave KCuF₃ five times its measured temperature, so with spins on Cu its temperatures may be far too high.", "The model leaves out anisotropy, which can hold a collinear order against a small gain.", "The Curie–Weiss temperature is much rougher than an ordering temperature, and can have the wrong sign where couplings compete.", "A coupling's neighbours are the number of such pairs that an atom of its first site has, on average.", "With the same couplings, quantum spins S would have mean-field and Curie–Weiss temperatures (S + 1)/S times as large as these classical ones.", "With a U the couplings and magnons may still be too strong. Classical spins order too low, which can hide that in the temperature.", "An element's sites are numbered as they come in the structure.", "The remaining notes are on the crystal's structure and ground state.", "In our tests on ten oxides and oxychlorides of divalent Cu, the gap in r²SCAN with a U missed measured ones by 0.4 eV on average, and was from 1.0 too narrow to 0.4 too wide.", "r²SCAN+U can choose the wrong magnetic order, or give one to a crystal that really has none."], "caution": "Some of these results are doubtful; see the notes after them.", "structure": {"cell": {"a": 5.114, "b": 6.318, "c": 7.264, "alpha": 86.56, "beta": 76.6, "gamma": 82.1}, "sites": [["Cu", "2i", 0.2452, 0.0915, 0.3994], ["Cu", "2i", 0.25, 0.7203, 0.7646], ["Ge", "2i", 0.2057, 0.61, 0.2875], ["Ge", "2i", 0.274, 0.1976, 0.8951], ["O", "2i", 0.0983, 0.1425, 0.1195], ["O", "2i", 0.0951, 0.4257, 0.7894], ["O", "2i", 0.1237, 0.8032, 0.462], ["O", "2i", 0.3735, 0.3743, 0.3609], ["O", "2i", 0.3775, 1.0044, 0.7218], ["O", "2i", 0.424, 0.7064, 0.0845]], "relaxed_in": "r²SCAN+U (U = 3 eV on Cu)", "starting_structure": "a calculated one from the Alexandria database"}, "values": {"neel_temperature_K": null, "mean_field_temperature_K": null, "curie_weiss_temperature_K": -30, "model_keeps_the_order": false, "magnon_bandwidth_meV": null, "mean_spins_with_what_they_induce_μB": {"Cu1": 1.0, "Cu2": 1.0}, "chief_couplings": [{"pair": "Cu1–Cu2", "distance_Å": 2.96, "neighbours": 1, "spins": "opposed", "J_meV": -1.39}, {"pair": "Cu1–Cu2", "distance_Å": 3.11, "neighbours": 1, "spins": "parallel", "J_meV": 0.04}, {"pair": "Cu1–Cu2", "distance_Å": 3.44, "neighbours": 1, "spins": "parallel", "J_meV": 0.14}, {"pair": "Cu1–Cu2", "distance_Å": 4.91, "neighbours": 1, "spins": "parallel", "J_meV": 0.09}, {"pair": "Cu1–Cu2", "distance_Å": 5.29, "neighbours": 1, "spins": "parallel", "J_meV": -0.02}, {"pair": "Cu1–Cu2", "distance_Å": 5.48, "neighbours": 1, "spins": "opposed", "J_meV": -3.02}, {"pair": "Cu1–Cu2", "distance_Å": 5.9, "neighbours": 1, "spins": "opposed", "J_meV": -1.97}, {"pair": "Cu1–Cu2", "distance_Å": 5.9, "neighbours": 1, "spins": "parallel", "J_meV": 0.09}, {"pair": "Cu1–Cu2", "distance_Å": 6.13, "neighbours": 1, "spins": "parallel", "J_meV": 0.08}, {"pair": "Cu1–Cu2", "distance_Å": 7.48, "neighbours": 1, "spins": "opposed", "J_meV": -0.03}, {"pair": "Cu2–Cu2", "distance_Å": 4.77, "neighbours": 1, "spins": "parallel", "J_meV": 0.12}, {"pair": "Cu2–Cu2", "distance_Å": 5.06, "neighbours": 1, "spins": "parallel", "J_meV": 0.38}, {"pair": "Cu2–Cu2", "distance_Å": 5.11, "neighbours": 2, "spins": "opposed", "J_meV": 0.06}, {"pair": "Cu2–Cu2", "distance_Å": 5.19, "neighbours": 1, "spins": "opposed", "J_meV": -0.14}, {"pair": "Cu2–Cu2", "distance_Å": 5.85, "neighbours": 1, "spins": "parallel", "J_meV": -0.03}, {"pair": "Cu2–Cu2", "distance_Å": 6.07, "neighbours": 1, "spins": "parallel", "J_meV": 0.07}, {"pair": "Cu2–Cu2", "distance_Å": 6.22, "neighbours": 1, "spins": "opposed", "J_meV": -0.03}, {"pair": "Cu2–Cu2", "distance_Å": 6.32, "neighbours": 2, "spins": "parallel", "J_meV": -0.07}, {"pair": "Cu1–Cu1", "distance_Å": 5.11, "neighbours": 2, "spins": "opposed", "J_meV": 0.03}, {"pair": "Cu1–Cu1", "distance_Å": 5.54, "neighbours": 1, "spins": "parallel", "J_meV": -3.73}, {"pair": "Cu1–Cu1", "distance_Å": 5.9, "neighbours": 1, "spins": "opposed", "J_meV": 0.17}, {"pair": "Cu1–Cu1", "distance_Å": 6.32, "neighbours": 2, "spins": "parallel", "J_meV": -0.21}]}, "ground_state": {"method": "r²SCAN+U", "program": "dft", "energy_above_hull_meV_per_atom": 39, "magnetic_order": "antiferromagnetic", "kind_of_order_is_decided_in_this_method": false}, "notes_on_the_results": {"notes": ["They are fitted to E = −Σ J e·e over pairs of unit vectors, so a positive J favours parallel spins. There are 34 couplings, out to 7.5 Å, which take in those of longer bonds. Of the couplings, 12 are too small to tell from none, and taken as none. The fit has no separate term for one bond within that reach, at 6.42 Å, so its coupling is either missing or taken in by others. The fit misses the energies by 0.02 meV per spin, where those energies span 6.9 meV per spin.", "All of one atom's couplings add up to: Cu1 +2.44, Cu2 +7.28 meV. In such a sum each counts as positive where it favours this order. In the model, parallel spins lie 6.3 meV per spin above this order, with the structure held.", "Cooled in UppASD, the model ends in a spiral or canted state, 1.3 meV per spin below this order. That gain is 35.1% of the cooled state's energy. In that state the Cu1–Cu2 pairs at 2.96 Å that are opposed in this order have a mean cosine of −0.37, and the Cu1–Cu1 pairs at 5.54 Å that are parallel in this order have a mean cosine of −0.97.", "In a classical Monte Carlo (UppASD) the cooled state orders at 10 K, against 30 K in mean field. Since that state isn't the collinear order that was calculated, neither of its temperatures is given as a value.", "The remaining notes are on the crystal's structure and ground state.", "Another structure of this formula, a measured one (COD 1539510) in space group Pmma, lies 20 meV per atom below the crystal.", "The magnetic order is undecided, since the lowest states are too close to rank with confidence."]}, "run_times": {"this_property": ["r²SCAN+U single point, 63 runs (spin-polarised): from 7 s (20 atoms, 45 k-points) to 43 s (40 atoms, 24 k-points) on 16 vCPUs, summing to 19 min.", "UppASD, classical Heisenberg Monte Carlo temperature scan with the model's ground state (8 spins and 72 couplings per cell, supercells of some thousands of spins): 2.5 min on 16 vCPUs (AMD EPYC).", "Together these used 5.8 vCPU-hours."]}}